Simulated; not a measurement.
{"formula": "HoNi4P2", "space_group": "P4_2/mnm", "property": "relaxed structure and formation energy", "method": {"name": "r²SCAN", "program": "our DFT code", "known_error": "On compounds of trivalent lanthanides with 4f in the core in our tests, it missed measured volumes by 1.5% and five formation enthalpies by 0.1 eV per atom on average. Its competing phases and elements may have used any of our builds. Put on one zero, their energies agreed within 0.13 meV per atom in nine of ten, but about one magnetic run in fifty ended in another state."}, "notes": ["A learned potential took the relaxation's first steps, and DFT finished it. No distortion of lower symmetry was looked for, except any that an order of spins or orbitals brings, so the crystal may be unstable against one.", "The hull is built from a list of measured and predicted phases of these elements, in the same method. Most of those were relaxed by a learned potential and then loosely by DFT, which in a few left the potential's cell as it was.", "The states at the Fermi level are averaged over about 0.1 eV.", "Our list of phases has no other structure of this formula, so none was compared.", "Ho is calculated as trivalent, with its 4f electrons held in the core, so their moment and levels are left out. Its PAW file is pslibrary's, regenerated with an added f projector that was set by agreement with VASP.", "Holding 4f in the core leaves false steps in formation energy from one lanthanide to the next. The energy above the hull mostly cancels these steps. A frozen 4f shell overstates the lanthanides' contraction."], "values": {"formation_energy_eV_per_atom": -0.88, "energy_above_hull_meV_per_atom": 3, "band_gap_eV": 0.0, "states_at_fermi_level_per_eV_per_atom": 0.7, "unenhanced_sommerfeld_coefficient_mJ_per_K2_per_mol_of_atoms": 1.66, "density_g_per_cm3": 8.69, "volume_Å3_per_atom": 12.61, "magnetic_order_without_4f_moments": "none", "dimensions_of_bonding": 3, "is_polar": false, "nearest_neighbours_Å": {"Ni–P": 2.29, "Ho–P": 2.78}, "neighbours": {"Ho": "6 P (2 at 2.78 and 4 at 2.83 Å), 12 Ni (8 at 3.02 and 4 at 3.15 Å) and 2 Ho at 3.56 Å [HoP₆ octahedron, angles 78 to 102°]", "Ni": "3 P at 2.29 Å, 6 Ni (1 at 2.51, 4 at 2.56 and 1 at 2.59 Å) and 3 Ho (2 at 3.02 and 1 at 3.15 Å)", "P": "6 Ni at 2.29 Å and 3 Ho (1 at 2.78 and 2 at 2.83 Å)"}, "lowest_mixture_of_other_formulas": [{"formula": "Ho2Ni7P4", "space_group": "Pmn2_1", "share_of_atoms": 0.929, "formation_energy_eV_per_atom": -0.95, "structure_is_by_analogy": true}, {"formula": "Ni", "share_of_atoms": 0.071}], "energy_above_that_mixture_meV_per_atom": 3}, "structure": {"cell": {"a": 7.04, "c": 3.561}, "sites": [["Ho", "2a", 0, 0, 0], ["Ni", "8i", 0.164, 0.5838, 0], ["P", "4f", 0.2794, 0.2794, 0]], "relaxed_in": "r²SCAN", "before_relaxation": {"source": "a calculated one from the Materials Project", "space_group": "P4_2/mnm", "cell": {"a": 7.047, "c": 3.554}, "sites": [["Ho", "2a", 0, 0, 0], ["Ni", "8i", 0.164, 0.5841, 0], ["P", "4f", 0.2795, 0.2795, 0]]}}, "notes_on_the_results": {"notes": ["Through its 6 P, Ho shares edges with 2 Ho and 12 Ni, and corners with 8 Ho (Ho–P–Ho 141°) and 12 Ni. Through its 3 P, Ni shares edges with 3 Ho and 1 Ni, and corners with 3 Ho and 13 Ni (Ni–P–Ni 68 to 145°).", "The formation energy is relative to hcp Ho (taken without spin, though weak 5d moments would lower that metal by about 20 meV per atom in r²SCAN with 4f frozen), ferromagnetic fcc Ni and black P (measured enthalpies usually start from red P or else from white P, which lies higher).", "The relaxed crystal is itself among the listed phases, one from the Materials Project, and the Materials Project or the COD lists a sample in its space group.", "No lower state came from starting with parallel or opposed spins."]}, "run_times": {"relaxation_and_ground_state": ["The learned potential PET-OMat, first guess at the structure, which DFT may not use (14 atoms): 8 s on 4 vCPUs (AMD EPYC).", "Our DFT code, r²SCAN single point, 12 runs (14 atoms): from 10 s (180 k-points, light settings) to 49 s (180 k-points, spin-polarised, light settings) on 4 vCPUs (AMD EPYC), summing to 4.6 min.", "Our DFT code, r²SCAN single point (28 atoms, 96 k-points, spin-polarised, light settings): 32 s on 16 vCPUs (AMD EPYC).", "Our DFT code, r²SCAN relaxation (14 atoms, 216 k-points, 5 steps): 13 s on 16 vCPUs (AMD EPYC).", "Our DFT code, r²SCAN single point with band energies (14 atoms, 252 k-points, bands at 138 k-points): 13 s on 16 vCPUs (AMD EPYC).", "Together these used 34 vCPU-minutes."]}}